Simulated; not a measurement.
{"formula": "BaTa4O6", "space_group": "P4/mmm", "property": "pair of antisites", "of": {"defect": "Ba and Ta on each other's sites", "ends_as": "another defect, in which an exchanged atom lies far from the site that it was given", "charge": 0}, "method": {"name": "r²SCAN supercell, relaxed in a fixed cell", "program": "dft", "known_error": "It wasn't checked against measurement; in our tests larger cells changed it by up to 0.52 eV, and may change it by more where the two atoms aren't neighbours or leave their sites."}, "notes": ["Two nearby atoms of unlike elements, from among Ba and Ta, were exchanged in a supercell of 66 atoms that repeats every 9.4 Å, and all atoms were relaxed in the fixed cell.", "An element's sites are numbered in the order in which the structure lists them.", "The values leave out spin–orbit coupling."], "caution": "Some of these results are doubtful; see the notes after them.", "values": {"energy_to_exchange_two_nearby_atoms_eV": 7.93}, "structure": {"cell": {"a": 4.182, "c": 8.185}, "sites": [["Ba", "1a", 0, 0, 0], ["Ta", "2e", 0, 0.5, 0.5], ["Ta", "2h", 0.5, 0.5, 0.2553], ["O", "1b", 0, 0, 0.5], ["O", "1c", 0.5, 0.5, 0], ["O", "4i", 0, 0.5, 0.2411]], "relaxed_in": "r²SCAN", "starting_structure": "a calculated one from the Alexandria database"}, "ground_state": {"method": "r²SCAN", "program": "dft", "energy_above_hull_meV_per_atom": 18, "magnetic_order": "none"}, "notes_on_the_results": {"notes": ["The cheapest pair is Ba–Ta2 (3.62 Å), whose exchange takes 7.93 eV.", "The exchanged Ta ends 1.3 Å from the site that it was given, so the energy is that of what the swap turns into, and not of a plain pair of antisites. The distances that shorten by 0.4 Å or more, to under 3.6 Å, are 1 O–Ta from 2.96 to 1.73 Å, 1 Ba–Ta from 4.18 to 3.22 Å, 4 O–Ta from 2.92 to 2.05 Å, 1 Ba–Ta from 4.18 to 3.35 Å, 4 Ta–Ta from 3.62 to 3.14 Å, 2 O–Ta from 4.68 to 3.40 Å and 7 more, which may include new bonds. In all, 1 Ta, 1 Ba and 1 O move by 1.0 to 2.6 Å.", "It has a moment of 0.78 μB.", "The final run's finer k-points raised the swap's energy by 0.12 eV, which is included. A learned potential (PET-OMat) finds that Ba–Ta2 (3.62 Å) goes back, so DFT started that pair from the undistorted crystal. Also relaxed: another Ba–Ta2 (3.62 Å) from a pushed guess, at the same energy; Ba–Ta1 (4.60 Å) from a pushed guess, 4.68 eV higher; Ba–Ta1 (4.60 Å) from its first guess, 5.25 eV higher. Part of that comparison is only on the relaxation's coarser k-points. A further pair was relaxed only with that potential, which puts Ba–Ta2 (6.77 Å) higher, though it can misrank them."]}, "run_times": {"this_property": ["The learned potential PET-OMat, relaxations of a supercell with an antisite pair, 2 runs (66 atoms, 2 defect positions): 80 to 84 s each on 16 vCPUs.", "r²SCAN relaxation in a fixed cell, 9 runs (66 atoms, 3×3×3 k-mesh): from 67 s (5 steps) to 5.0 min (spin-polarised, 10 steps) on 16 vCPUs (AMD EPYC), summing to 22 min.", "r²SCAN single point, 9 runs (66 atoms, spin-polarised): from 85 s (3×3×3 k-mesh) to 12 min (180 k-points) on 16 vCPUs (AMD EPYC), summing to 34 min.", "r²SCAN single point, 2 runs (11 atoms): 9 s (162 k-points) and 36 s (1,080 k-points) on 4 vCPUs (AMD EPYC).", "Together these used 16 vCPU-hours.", "Its runs, timed or not, include those on the perfect crystal."]}}